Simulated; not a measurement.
{"formula": "C14H18Cl2N2Pd", "space_group": "P-1", "property": "relaxed structure and formation energy", "method": {"name": "r²SCAN+rVV10", "program": "dft", "known_error": "On molecular and organic crystals with hydrogen in our tests, none with a Hubbard U, it put 14 formation energies 0.1 eV per atom below their measured enthalpies, and made volumes 5% too small, on average. Its competing phases and elements may have used any of our builds. Put on one zero, their energies agreed within 0.13 meV per atom in nine of ten, but about one magnetic run in fifty ended in another state."}, "notes": ["The hull is built from a list of measured and predicted phases of these elements, in the same method. Most of those were relaxed by a learned potential and then loosely by DFT, which in a few left the potential's cell as it was.", "In our tests the cohesive energies of 22 transition metals missed by 0.4 eV per atom on average, and a compound carries its elements' errors in proportion.", "The formation energy leaves out zero-point energy, which matters with so much hydrogen.", "The cohesive energy is relative to free atoms, and not to free molecules.", "An organic compound can lie far above the hull and still keep, since its bonds change only over high barriers.", "The groups are judged by their atoms' distances, and leave out bonds to metals.", "A label such as H1 counts that element's sites, in the structure's order.", "The formation energy is relative to N₂ molecules, H₂ molecules, fcc Pd (ferromagnetic in r²SCAN+rVV10, unlike the real metal; the moments lower that metal by about 10 meV per Pd atom), graphite and Cl₂ molecules.", "Our list of phases has no other structure of this formula, so none was compared.", "In a crystal of molecules, the gap in r²SCAN+rVV10 was typically 35 to 45% narrower than by G₀W₀ in our tests."], "structure": {"cell": {"a": 7.21, "b": 7.012, "c": 8.383, "alpha": 98.19, "beta": 114.31, "gamma": 104.06}, "sites": [["N", "2i", 0.1715, 0.1453, 0.8868], ["H", "2i", 0.1185, 0.3165, 0.5234], ["H", "2i", 0.204, 0.6314, 0.5042], ["H", "2i", 0.2021, 0.7868, 0.2521], ["H", "2i", 0.2352, 1.0243, 0.3792], ["H", "2i", 0.2335, 0.8682, 0.6348], ["H", "2i", 0.3093, 0.6803, 0.0229], ["H", "2i", 0.4406, 0.842, 0.5816], ["H", "2i", 0.4528, 0.1512, 0.0988], ["H", "2i", 0.4826, 0.5951, 0.3195], ["Pd", "1a", 0, 0, 0], ["C", "2i", 0.0743, 0.1923, 0.7291], ["C", "2i", 0.1657, 0.8593, 0.3552], ["C", "2i", 0.1978, 0.2843, 0.6523], ["C", "2i", 0.2659, 0.7967, 0.5291], ["C", "2i", 0.3865, 0.1906, 0.9714], ["C", "2i", 0.42, 0.3302, 0.7384], ["C", "2i", 0.4828, 0.7166, 0.0981], ["Cl", "2i", 0.0757, 0.312, 0.1919]], "relaxed_in": "r²SCAN+rVV10", "before_relaxation": {"source": "a measured one from the Crystallography Open Database", "space_group": "P-1", "cell": {"a": 7.453, "b": 7.522, "c": 8.423, "alpha": 97.36, "beta": 114.85, "gamma": 107.97}, "sites": [["N", "2i", 0.1765, 0.1465, 0.8926], ["H", "2i", 0.1515, 0.3241, 0.5637], ["H", "2i", 0.1723, 0.6455, 0.4786], ["H", "2i", 0.1728, 0.7837, 0.248], ["H", "2i", 0.2259, 0.9865, 0.3716], ["H", "2i", 0.227, 0.8495, 0.6026], ["H", "2i", 0.3333, 0.6955, 0.0281], ["H", "2i", 0.3952, 0.8194, 0.5486], ["H", "2i", 0.447, 0.1529, 0.0837], ["H", "2i", 0.4822, 0.6073, 0.2908], ["Pd", "1a", 0, 0, 0], ["C", "2i", 0.0881, 0.1983, 0.7428], ["C", "2i", 0.1483, 0.8463, 0.3405], ["C", "2i", 0.2136, 0.29, 0.67], ["C", "2i", 0.2443, 0.7847, 0.5075], ["C", "2i", 0.3877, 0.1874, 0.9771], ["C", "2i", 0.4318, 0.3305, 0.7565], ["C", "2i", 0.4797, 0.7214, 0.0882], ["Cl", "2i", 0.0795, 0.292, 0.1927]]}}, "values": {"formation_energy_eV_per_atom": -0.155, "energy_above_hull_meV_per_atom": 161, "cohesive_energy_eV_per_atom": 4.66, "band_gap_eV": 2.76, "gap_is_direct": false, "least_direct_gap_eV": 2.79, "density_g_per_cm3": 1.81, "volume_Å3_per_atom": 9.74, "magnetic_order": "none", "covalent_groups_of_non_metals_per_formula_unit": {"C7H9N": 2}, "dimensions_of_bonding": 0, "is_polar": false, "nearest_neighbours_Å": {"H–C": 1.08, "N–C": 1.34, "N–Pd": 2.02, "Pd–Cl": 2.32}, "neighbours": {"N": "2 C at 1.34 and 1.35 Å (120° apart) and 1 Pd at 2.02 Å", "H1, H2, H3, H4, H5, H6, H7, H8 and H9": "1 C at 1.08 to 1.10 Å", "Pd": "2 N at 2.02 Å (180° apart) and 2 Cl at 2.32 Å [PdN₂Cl₂ square]", "C1": "1 N at 1.35 Å and 2 C at 1.39 and 1.50 Å", "C2": "2 H at 1.10 Å (106° apart) and 2 C at 1.50 and 1.52 Å (C–C–C 115°)", "C3, C6 and C7": "1 H at 1.08 to 1.09 Å and 2 C at 1.38 to 1.39 Å (C–C–C 118 to 120°)", "C4": "3 H at 1.09 Å and 1 C at 1.52 Å", "C5": "1 H at 1.08 Å, 1 N at 1.34 Å and 1 C at 1.38 Å (N–C–C 122°)", "Cl": "1 Pd at 2.32 Å"}, "lowest_mixture_of_other_formulas": [{"formula": "CH4", "space_group": "I-43m", "share_of_atoms": 0.338, "formation_energy_eV_per_atom": -0.258, "structure_is_from": "the Materials Project"}, {"formula": "NH4Cl", "space_group": "P-43m", "share_of_atoms": 0.324, "formation_energy_eV_per_atom": -0.706, "structure_is_from": "the Materials Project"}, {"formula": "C", "share_of_atoms": 0.311}, {"formula": "Pd", "share_of_atoms": 0.027}], "energy_above_that_mixture_meV_per_atom": 161}, "measured": ["Measured at an unlisted temperature: a = 7.453 Å, b = 7.522 Å, c = 8.423 Å, α = 97.36°, β = 114.85° and γ = 107.97° (Biagini et al., Journal of the Chemical Society, Dalton Transactions, 1999; COD 7027181). The relaxed volume is 7.4% smaller. In the measured cell, the relaxed fractional coordinates put every atom but H within 0.18 Å of its measured place, and every H within 0.31 Å. A measured place of H is often rough, above all where it was found with X-rays, which hardly see H and put it too near the atom that it is bonded to.", "Measured: volume 10.57 Å³/atom (296 K, diffraction).", "Measured: volume 10.51 Å³/atom (293 K, diffraction)."], "notes_on_the_results": {"notes": ["DFT reaches this structure both by itself and after a learned potential has taken the relaxation's first steps. No distortion of lower symmetry was looked for, except any that an order of spins or orbitals brings, so the crystal may be unstable against one.", "Its volume ends 7% smaller and its cell's b ends 7% shorter than in the measured structure from which it began. The calculation leaves out thermal and zero-point expansion.", "The strongest bonds, judged by their lengths, form separate PdC₁₄N₂H₁₈Cl₂ groups, and the shortest contact between those is H–H at 2.16 Å. Between atoms other than H it is C–C at 3.36 Å.", "No moments survive from a start with parallel spins.", "The band gap is indirect, from the zone-boundary point k = (−0.5, 0.5, 0.5) to a point near k = (0.37, 0.2, −0.5). The least direct gap lies at the zone-boundary point k = (−0.5, 0.5, 0.5). Here k is in the reciprocal axes of the conventional cell."]}, "run_times": {"relaxation_and_ground_state": ["The learned potential PET-MAD, first guess at the structure, which DFT may not use (37 atoms): 18 s on 4 vCPUs (AMD EPYC).", "r²SCAN+rVV10 single point, 2 runs (37 atoms, 3×3×3 k-mesh, spin-polarised): 10 to 13 s each on 16 vCPUs (Intel Xeon).", "r²SCAN+rVV10 relaxation, 5 runs (37 atoms): from 12 s (18 k-points, 3 steps) to 38 s (3×3×3 k-mesh, 15 steps) on 16 vCPUs, summing to 1.8 min.", "r²SCAN+rVV10 single point with band energies, 2 runs (37 atoms, 36 k-points): 19 s (bands at 68 k-points) and 24 s (bands at 106 k-points) on 16 vCPUs (Intel Xeon).", "Together these used 48 vCPU-minutes."]}}